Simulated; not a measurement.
{"formula": "BaNi2(PO4)2", "space_group": "R-3", "property": "dielectric response", "method": {"name": "PBEsol+U (U = 6.2 eV on Ni) perturbation theory, at 0 K, in its magnetic order", "program": "dft", "known_error": "In our tests of PBEsol on magnetic insulators, nearly all with a U, the electronic permittivity was typically 17% above the measured one (17 crystals, whose mean errors ran from 5 to 40%), and the static one typically 15% off, mostly too high, and at worst by about 43% (19, many measured at room temperature)."}, "notes": ["The indices and the reflectance, at normal incidence, hold well below the gap and above the vibrations, and the polarisability is by Clausius and Mossotti's relation. A single permittivity is a mean over directions, and the single index and the reflectance follow from the mean electronic permittivity. The principal indices are listed lowest first, and the birefringence is their spread.", "Tensors have x along a and y in the plane of a and b, and a Born tensor is that of the atom at its site's listed position, with a row for each direction of the field. An element's sites are numbered in the structure's order.", "The listed frequencies are harmonic, at Γ and transverse, with each degenerate set given once. Stability away from Γ wasn't calculated.", "The remaining notes are on the crystal's structure and ground state.", "In our tests on oxides of divalent Mn or Ni, the gap in r²SCAN with a U was mostly too narrow, by up to 1.8 eV.", "r²SCAN+U can choose the wrong magnetic order, or give one to a crystal that really has none."], "values": {"static_permittivity": 9.97, "electronic_permittivity": 3.41, "ionic_permittivity": 6.57, "refractive_index": 1.85, "principal_refractive_indices": [1.818, 1.859, 1.859], "birefringence": 0.041, "reflectance_below_the_gap": 0.088, "electronic_polarisability_Å3_per_formula_unit": 16.4, "static_permittivity_tensor": [[9.65, 0, 0], [0, 9.65, 0], [0, 0, 10.6]], "electronic_permittivity_tensor": [[3.46, 0, 0], [0, 3.46, 0], [0, 0, 3.3]], "born_charges_e": [{"site": "Ba", "mean": 2.84, "tensor": [[2.8, -0.02, 0], [0.02, 2.8, 0], [0, 0, 2.91]]}, {"site": "Ni", "mean": 2.13, "tensor": [[2.31, -0.01, 0], [0.01, 2.31, 0], [0, 0, 1.77]]}, {"site": "P", "mean": 3.59, "tensor": [[3.62, 0.04, 0], [-0.04, 3.62, 0], [0, 0, 3.54]]}, {"site": "O1", "mean": -1.75, "tensor": [[-1.49, 0, 0], [0, -1.49, 0], [0, 0, -2.29]]}, {"site": "O2", "mean": -1.8, "tensor": [[-1.62, 0.43, -0.39], [0.45, -2.28, 0.53], [-0.36, 0.49, -1.49]]}], "infrared_active_frequencies_cm-1": [83, 92, 199, 274, 318, 426, 448, 479, 567, 897, 921, 1057], "permittivity_that_each_adds": [1.52, 1.88, 0.76, 1.08, 0.23, 0.0, 0.02, 0.13, 0.24, 0.05, 0.51, 0.15], "other_optical_frequencies_cm-1": [170, 188, 200, 272, 276, 379, 424, 533, 577, 918, 923, 1138], "highest_polar_longitudinal_frequency_cm-1": 1136}, "structure": {"cell": {"a": 4.808, "c": 23.379}, "sites": [["Ba", "3a", 0, 0, 0], ["Ni", "6c", 0, 0, 0.1688], ["P", "6c", 0, 0, 0.4268], ["O", "6c", 0, 0, 0.362], ["O", "18f", 0.0088, 0.3111, 0.5517]], "relaxed_in": "r²SCAN+U (U = 2.4 eV on Ni)", "starting_structure": "a measured one from the Crystallography Open Database"}, "ground_state": {"method": "r²SCAN+U", "program": "dft", "energy_above_hull_meV_per_atom": 0, "magnetic_order": "antiferromagnetic"}, "notes_on_the_results": {"notes": ["Perturbation theory here doesn't take r²SCAN+U with spin, so the crystal was relaxed again in PBEsol+U, with a U of 6.2 eV on Ni. These results are for that crystal, and the structure that is given is the one from which it began. The new cell is 1.0% smaller, and its gap on the k-mesh is 4.02 eV.", "Of the 6.57 that the ions add to the mean permittivity, 1.88 comes from the vibration at 92 cm⁻¹ (kinetic energy 68% Ba and 18% O), 1.52 from that at 83 cm⁻¹ (67% Ba, 17% Ni and 12% O) and 1.08 from that at 274 cm⁻¹ (48% Ni and 43% O). The polar vibrations' mean frequency, weighted by what each adds and taken over inverse squares, is 116 cm⁻¹.", "The lowest optical vibration's kinetic energy is 67% Ba, 17% Ni and 12% O, and the highest one's 56% O and 44% P.", "The structure's symmetry forbids piezoelectricity."]}, "run_times": {"this_property": ["PBEsol+U single point, 2 runs (13 atoms, spin-polarised): 13 s (64 k-points) and 45 s (256 k-points) on 4 vCPUs (AMD EPYC).", "PBEsol+U relaxation (13 atoms, 64 k-points, spin-polarised, 8 steps): 41 s on 4 vCPUs (AMD EPYC).", "PBEsol+U single point with band energies (13 atoms, 256 k-points, bands at 69 k-points, spin-polarised): 23 s on 16 vCPUs (AMD EPYC).", "PBEsol+U single point with band energies (13 atoms, 256 k-points, bands at 23 k-points, spin-polarised): 62 s on 4 vCPUs (AMD EPYC).", "PBEsol+U DFPT Γ-point phonons, permittivity and Born charges with their ground state (13 atoms, 64 k-points, spin-polarised): 2.2 min on 16 vCPUs (AMD EPYC).", "Together these used 52 vCPU-minutes."]}}